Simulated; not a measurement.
{"formula": "Cs3Sc2PuTe6", "space_group": "C2/m", "property": "band gap", "method": {"name": "HSE06, without phonons or spin–orbit coupling", "program": "dft", "known_error": "We have no test on such magnets, and in our tests on four magnetic dioxides of actinides HSE06 missed the measured gap by 0.3 eV on average."}, "notes": ["Whether the gap is direct is judged in the zone of the magnetic cell, which is twice as large as the crystal's primitive cell and folds its bands.", "Spin–orbit coupling, which is left out, splits a partly filled f shell, and may change this gap markedly.", "The remaining notes are on the crystal's structure and ground state.", "A partly filled 5f shell has several states in r²SCAN, and a calculation can end in one that is up to 0.1 eV per atom above the lowest, with another gap and another ranking of the magnetic orders.", "r²SCAN+rVV10 can choose the wrong magnetic order, or give one to a crystal that really has none."], "caution": "The crystal's structure or ground state is in some doubt; see the notes after the results.", "structure": {"cell": {"a": 7.655, "b": 13.283, "c": 9.158, "beta": 106.22}, "sites": [["Cs", "2a", 0, 0, 0], ["Cs", "4g", 0, 0.339, 0], ["Sc", "4h", 0, 0.1673, 0.5], ["Pu", "2d", 0, 0.5, 0.5], ["Te", "4i", 0.2113, 0, 0.6834], ["Te", "8j", 0.237, 0.325, 0.6861]], "relaxed_in": "r²SCAN+rVV10", "starting_structure": "a calculated one from the Alexandria database"}, "values": {"band_gap_eV": 1.67, "gap_type": "indirect", "least_direct_gap_eV": 1.77, "band_gap_with_spin_orbit_eV": null}, "ground_state": {"method": "r²SCAN+rVV10", "program": "dft", "energy_above_hull_meV_per_atom": 9, "band_gap_eV": 0.81, "band_gap_with_spin_orbit_eV": 0.72, "magnetic_order": "antiferromagnetic"}, "notes_on_the_results": {"notes": ["HSE06 with spin–orbit coupling isn't set up here for magnets. The change that the coupling makes in r²SCAN+rVV10 would leave a gap of 1.59 eV, but what it does to this partly filled shell there needn't hold in HSE06.", "The remaining notes are on the crystal's structure and ground state.", "The ground state's moments on plutonium are the spins alone, without the orbital moments that spin–orbit coupling brings. The real moments on plutonium, and their order, may be quite different, or they may vanish.", "In its magnetic order, a distortion strains the crystal by up to 0.2%, which is averaged out in the structure that is given.", "The ground state's band edges weren't searched for again with spin–orbit coupling, so its gap with that may be too wide."]}, "run_times": {"this_property": ["HSE06 single point with band energies, 2 runs (24 atoms, 8 k-points, bands at 8 k-points, spin-polarised): 33 to 46 min each on 32 vCPUs (Intel Xeon).", "PBEsol+U single point, with its SCF unconverged (24 atoms, 4 k-points, spin-polarised): 3.9 min on 4 vCPUs (Intel Xeon).", "PBEsol+U single point, 2 runs (24 atoms, 4 k-points, spin-polarised): 50 s to 11 min each on 4 vCPUs (Intel Xeon).", "PBEsol+U search for the lowest filling of the orbitals (24 atoms, 4 k-points, spin-polarised, light settings): 13 min on 4 vCPUs (Intel Xeon).", "Together these used 44 vCPU-hours."]}}